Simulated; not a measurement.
{"material": "amorphous Sn₅₃Ga₂₅In₂₂ oxide", "nominal_atomic_percent": {"Ga": 9.04, "In": 7.96, "O": 63.83, "Sn": 19.17}, "how_its_cells_were_made": "The learned potential PET-MAD-S 1.6 cooled 6 melts of about 100 atoms (starting temperature 3500 to 4400 K) at 78 to 97 K/ps, with its pressure corrected to DFT's, to 45% of their starting temperature, and then to 300 K in a few ps. VASP, in r²SCAN+rVV10 without spin, then relaxed each glass's atoms and volume at 0 K. Springs kept the hot anions from pairing. So fast a quench leaves more disorder than a real glass has, and the composition may really crystallise or unmix.", "cell": "Number 6 of 6. One cell's values scatter about the glass's.", "atoms_in_the_cell": {"Ga": 9, "In": 9, "O": 65, "Sn": 19}, "structure": {"method": "A learned potential's quench, last relaxed in r²SCAN+rVV10 by our DFT code.", "cubic_cell_side_angstrom": 10.893, "positions_angstrom": {"Ga": [[8.64, 6.6, 1.82], [10.88, 4.81, 2.21], [1.8, 6.67, 8.4], [5.25, 4.47, 8.62], [6.73, 4.61, 2.63], [7.63, 3.01, 7.34], [3.96, 2.68, 3.32], [5.13, 4.74, 5.51], [7.83, 6.33, 4.67]], "In": [[0.91, 3.51, 8.8], [5.79, 2.56, 0.6], [8.28, 4.45, 10.33], [10.19, 9.55, 1.62], [8.48, 9.66, 5.54], [6.32, 10.68, 8.63], [1.84, 9.59, 10.33], [9.03, 1.8, 1.79], [6.43, 7.48, 7.34]], "O": [[2.53, 7.72, 9.73], [9.63, 9.15, 3.87], [0.6, 0.02, 2.42], [2.66, 0.36, 0.42], [10.75, 2.97, 1.98], [10.0, 4.6, 9.12], [1.99, 2.33, 7.36], [2.42, 1.62, 2.96], [10.04, 9.99, 7.22], [8.74, 8.18, 0.97], [3.55, 8.79, 0.78], [6.42, 7.98, 10.51], [1.72, 5.36, 1.63], [0.03, 7.26, 8.27], [6.76, 10.54, 4.6], [8.37, 10.72, 1.64], [9.5, 6.78, 5.64], [4.01, 7.39, 3.48], [7.34, 2.58, 5.61], [0.12, 4.05, 4.32], [5.09, 6.3, 8.58], [2.72, 0.17, 5.95], [4.66, 0.56, 7.61], [2.53, 7.87, 7.13], [3.53, 5.63, 5.85], [4.59, 8.7, 5.83], [8.29, 10.1, 9.72], [7.35, 9.35, 7.32], [5.29, 4.18, 3.78], [8.88, 1.46, 3.91], [9.23, 3.88, 6.71], [8.22, 4.61, 3.96], [0.32, 0.87, 5.22], [1.91, 10.39, 8.38], [4.83, 1.66, 4.74], [0.89, 5.14, 7.1], [3.66, 10.08, 3.41], [7.09, 4.22, 8.6], [9.41, 5.16, 0.98], [5.79, 0.06, 10.78], [6.6, 4.57, 0.73], [4.96, 3.56, 6.99], [2.33, 5.08, 9.25], [1.02, 8.18, 2.24], [1.64, 2.99, 10.73], [4.54, 3.46, 9.95], [8.09, 2.33, 10.77], [7.72, 1.37, 8.2], [1.51, 8.93, 4.85], [2.97, 3.2, 4.96], [5.84, 9.32, 2.11], [10.46, 0.94, 0.25], [5.21, 1.27, 2.25], [10.58, 1.71, 8.39], [3.96, 3.39, 1.6], [7.18, 2.72, 2.43], [4.86, 9.01, 8.63], [8.37, 7.04, 8.32], [3.99, 6.19, 0.64], [6.58, 5.77, 6.04], [10.73, 9.21, 10.35], [1.53, 6.35, 4.42], [7.08, 8.05, 4.94], [10.07, 6.35, 2.99], [7.11, 6.47, 2.82]], "Sn": [[5.51, 9.01, 4.03], [1.7, 4.58, 5.4], [0.02, 7.69, 4.16], [9.56, 8.7, 8.75], [7.19, 9.49, 0.63], [4.27, 10.58, 1.51], [9.16, 1.06, 9.61], [9.78, 5.76, 7.45], [1.79, 10.86, 4.07], [3.51, 9.72, 7.33], [3.01, 7.49, 5.23], [1.26, 1.63, 1.28], [2.72, 7.19, 1.9], [4.54, 7.58, 10.12], [6.69, 1.51, 4.0], [3.03, 4.42, 0.18], [3.78, 1.96, 6.45], [0.75, 0.56, 7.11], [9.28, 3.18, 4.82]]}}, "density": {"method": "The volume that VASP's r²SCAN+rVV10 gave after the learned potential's quench.", "known_error": "It was 4% from the measured density (root mean square) in 45 oxide glasses and dense films.", "g_per_cm3": 6.37}, "thermal_conductivity": {"method": "Calculated by the harmonic theory of Allen and Feldman, in r²SCAN+rVV10 without spin, by our plane-wave PAW DFT code. That relaxed the cell's atoms again at its volume, to 0.003 eV/Å, and found its force constants by perturbation theory, at 500 eV and Γ. They were interpolated to 4×4×4 wavevectors, with the long-ranged forces of the Born charges. A mode's diffusivity sums its couplings to the others by the heat flux, and we gave that sum's delta function a Gaussian's standard deviation of 1 meV, which is four spacings of the lower half of the modes. The modes have Bose–Einstein statistics, and the structure is frozen at every temperature. Anharmonicity, the long free paths of sound waves, any electrons' heat and a film's interfaces are left out.", "known_error": "It usually reads low, and it failed its check on films. For about 55 bulk oxide glasses at room temperature, it gave a median 0.8 of the measured value, and 0.65 to 1.1 for eight in ten. About a quarter of those were measured as diffusivities, which we multiplied by our own heat capacities. For 19 oxide and nitride films the median was 0.8 too, but that range was 0.5 to 1.6, and it predicted the changes between one laboratory's films no better than assuming none. In–Zn and In–Ga–Zn oxides read 0.45 to 0.75, and no oxide of Hf or Zr could be checked. Other temperatures are nearly unchecked, and the cold values can be much lower still, as Si₃N₄'s was at 100 K.", "at_300_k_w_per_m_k": 0.827, "along_x_y_and_z_at_300_k_w_per_m_k": [0.822, 0.829, 0.83], "by_temperature_w_per_m_k": {"100 K": 0.45, "150 K": 0.603, "200 K": 0.706, "250 K": 0.777, "300 K": 0.827, "400 K": 0.888, "500 K": 0.922, "600 K": 0.942}}, "dielectric_response": {"method": "Perturbation theory in r²SCAN+rVV10 by our DFT code, on a shifted 2×2×2 mesh, with the ions' part from the harmonic modes at Γ. One soft mode can dominate that part in a cell.", "known_error": "These weren't themselves checked against measurements. In 356 oxide cells both constants were a median 2% above those of a method in VASP, whose static constant erred by about 25% against measured oxides. That one was 1.6 to 1.8 times too high for five of nine films with much La or Zr, and only 0.4 to 0.6 of the four highest measured constants, those of Nb₂O₅, SrTa₂O₆, LaLuO₃ and a bismuth borate.", "electronic_dielectric_constant": 4.18, "static_dielectric_constant": 13.7, "mean_born_charges_e": {"Ga": 3.06, "In": 3.36, "O": -2.08, "Sn": 4.06}}, "run_times": ["r²SCAN+rVV10 relaxation, perturbation theory with a field and Allen–Feldman sums in our DFT code (102 atoms): 684 s on 16 vCPUs (AMD EPYC)."]}